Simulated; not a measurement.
{"series": "On the (100) face of a rock-salt oxide, a metal atom takes 1 acnac", "what_changes": "the compound", "about": "These values are gathered from the members' own records, and the series may have further members that aren't given here. A pair of members is compared in the methods that have both. The methods disagree on it if two put it in opposite orders, each by more than any stated margin, and it's otherwise too close to tell if one is within that margin. Signs are counted likewise. A percentage is null where the mean size is within the margin. Agreement between methods doesn't show that they're right.", "quantities": [{"quantity": "the energy to take up the last ligand from its acid, in eV", "methods_and_checks": ["A model of a step in thermal atomic layer etching. Materials and reagents are varied systematically, so this pair needn't be a known or workable etch. Each value is the energy of its equation's right side less the left, so a large positive one is a very unfavourable step. What isn't in square brackets is a gas. Each gas is the one written molecule, though some would condense or form dimers, as those of Al and Ga do strongly. Plane-wave PAW DFT, with no zero-point terms. Learned potentials proposed the structures, r²SCAN+rVV10 converged them, and any other method is a single point on those. RPBE has no dispersion term, so can put a state that dispersion binds, as it does a large adsorbed molecule, far too high. This sort missed our check against whether acetylacetone etches oxide powders continuously, a little or not at all, which tests only an order. Over 9 cases, the energy of an atom's whole removal from one flat face in r²SCAN+rVV10 put 7 of 20 like pairs (35%) in the measured order, where the mark was 75% and chance gives 50%. So these energies alone don't tell which oxides an acid etches. No other acid was tested. Split afterwards, 4 of 6 pairs of one valence were right, but only 3 of the other 14. The likely reason is that these energies lack the entropy of the gas that is used up, and so favour a metal that takes more ligands. With two or more ligands on the atom, one search alone can miss a far lower form. "], "members": [{"member": "CoO", "note": "[surface] + Hacnac → [Co with 1 acnac, 1 H]. In r²SCAN+rVV10 another spin of the surface lies within 0.3 eV, which the other methods didn't calculate and may prefer. acnac is 4-iminopent-2-en-2-olate. HSE06-D3(BJ) and rev-vdW-DF2 are less sure here.", "r²SCAN+rVV10": -1.3, "HSE06-D3(BJ)": -1.17, "rev-vdW-DF2": -1.2, "RPBE": 0.18}, {"member": "MgO", "note": "[surface] + Hacnac → [Mg with 1 acnac, 1 H]. acnac is 4-iminopent-2-en-2-olate.", "r²SCAN+rVV10": -1.0, "HSE06-D3(BJ)": -1.16, "rev-vdW-DF2": -0.72, "RPBE": 0.16, "ωB97M-V": -1.01}, {"member": "NiO", "note": "[surface] + Hacnac → [Ni with 1 acnac, 1 H]. acnac is 4-iminopent-2-en-2-olate. HSE06-D3(BJ) is less sure here.", "r²SCAN+rVV10": -1.2, "HSE06-D3(BJ)": -1.1, "rev-vdW-DF2": -0.93, "RPBE": 0.37, "ωB97M-V": -1.1}], "agreement": {"margin": 0.03, "all methods but RPBE": {"on_each_member's_sign": {"agree": 3, "disagree": 0}, "on_each_pair's_order": {"agree": 1, "disagree": 1, "too_close_to_tell": 1}}, "all methods": {"on_each_member's_sign": {"agree": 0, "disagree": 3}, "on_each_pair's_order": {"agree": 1, "disagree": 1, "too_close_to_tell": 1}}, "HSE06-D3(BJ) against r²SCAN+rVV10": {"on_each_member's_sign": {"agree": 3, "disagree": 0}, "on_each_pair's_order": {"agree": 1, "disagree": 1, "too_close_to_tell": 1}, "mean_difference": 0.0233, "mean_absolute_difference_as_percent_of_the_mean_size": 11.1, "mean_absolute_difference_in_changes_between_members_as_percent_of_their_mean_size": 96.7}, "rev-vdW-DF2 against r²SCAN+rVV10": {"on_each_member's_sign": {"agree": 3, "disagree": 0}, "on_each_pair's_order": {"agree": 3, "disagree": 0}, "mean_difference": 0.217, "mean_absolute_difference_as_percent_of_the_mean_size": 18.6, "mean_absolute_difference_in_changes_between_members_as_percent_of_their_mean_size": 60.0}, "ωB97M-V against r²SCAN+rVV10": {"on_each_member's_sign": {"agree": 2, "disagree": 0}, "on_each_pair's_order": {"agree": 1, "disagree": 0}, "mean_difference": 0.045, "mean_absolute_difference_as_percent_of_the_mean_size": 5.0, "mean_absolute_difference_in_changes_between_members_as_percent_of_their_mean_size": 55.0}, "RPBE against r²SCAN+rVV10": {"on_each_member's_sign": {"agree": 0, "disagree": 3}, "on_each_pair's_order": {"agree": 1, "disagree": 1, "too_close_to_tell": 1}, "mean_difference": 1.4, "mean_absolute_difference_as_percent_of_the_mean_size": 120.3, "mean_absolute_difference_in_changes_between_members_as_percent_of_their_mean_size": 136.7}}}]}